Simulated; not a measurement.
{"formula": "RhPd2AgIn4", "space_group": "R-3m", "property": "electric field gradients and quadrupole couplings", "method": {"name": "r²SCAN", "program": "dft", "known_error": "In our tests on 74 crystals, 83 quadrupole couplings of various elements lay typically 10% from the measured ones, and within 25% four times in five, though small ones can be far off."}, "notes": ["The gradients are for atoms at rest. Vzz is the tensor's principal value of largest size. A coupling is the size of eQVzz/h, for the isotope's tabulated quadrupole moment Q (Stone, IAEA, INDC(NDS)-0833, 2021). A site's number counts its element's sites in the structure's order.", "Spin–orbit coupling is left out, which can move the gradients at and beside In. In our tests it moved some heavy elements' by next to nothing, and Bi's in Bi₂Se₃ by over half."], "caution": "Some of these results are doubtful; see the notes after them.", "structure": {"cell": {"a": 4.646, "c": 22.753}, "sites": [["Rh", "3a", 0, 0, 0], ["Pd", "6c", 0, 0, 0.2464], ["Ag", "3b", 0, 0, 0.5], ["In", "6c", 0, 0, 0.121], ["In", "6c", 0, 0, 0.3702]], "relaxed_in": "r²SCAN", "starting_structure": "a calculated one from the Alexandria database"}, "values": {"sites": {"Rh": {"Vzz_1e21_V_per_m2": 0.71, "asymmetry": 0.0}, "Pd": {"Vzz_1e21_V_per_m2": null}, "Ag": {"Vzz_1e21_V_per_m2": 1.71, "asymmetry": 0.0}, "In1": {"Vzz_1e21_V_per_m2": -4.66, "asymmetry": 0.0, "Vzz_axis": "along c (along its bonds to Pd and Rh)", "isotope": "115In", "quadrupole_coupling_size_MHz": 87.0, "highest_NQR_line_MHz": 14.5}, "In2": {"Vzz_1e21_V_per_m2": 6.36, "asymmetry": 0.0, "Vzz_axis": "along c (along its bonds to Ag and Pd)", "isotope": "115In", "quadrupole_coupling_size_MHz": 119, "highest_NQR_line_MHz": 19.8}}}, "ground_state": {"method": "r²SCAN", "program": "dft", "energy_above_hull_meV_per_atom": 84, "magnetic_order": "none"}, "notes_on_the_results": {"notes": ["In 10²¹ V/m², Vzz comes out as −0.01 (asymmetry 0.00) at Pd. That isn't given as a value, since it changes much with the k-points.", "By Löwdin's projections, In1's p orbital along the axis of Vzz holds 0.77 electrons, and the two across it 0.75 each on average; In2's p orbital along the axis of Vzz holds 0.69 electrons, and the two across it 0.73 each on average. These counts move charge from anions to cations, so they compare only between sites with like neighbours, and to about 0.03 electron. In our tests an imbalance of under 0.2 electron followed the gradient poorly.", "At Rh and Ag, a coarser mesh of k-points may change the gradient by up to a quarter, or by 0.04 × 10²¹ V/m² where it is small."]}, "run_times": {"this_property": ["r²SCAN single point with electric field gradients (8 atoms, 2,916 k-points): 9 s on 16 vCPUs (AMD EPYC).", "r²SCAN single point with electric field gradients (8 atoms, 1,372 k-points): 28 s on 4 vCPUs (AMD EPYC).", "r²SCAN single point (8 atoms, 784 k-points): 26 s on 4 vCPUs (AMD EPYC).", "Together these used 6.0 vCPU-minutes."]}}